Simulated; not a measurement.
{"material": "Al0.75Sc0.25N with Si on 6.25% of the cation sites and compensating vacancies on 2.08% of the cation sites, as a (0001) film at -2% biaxial strain", "series": ["Al0.75Sc0.25N with 3 X on cation sites and 1 cation vacancy, in a cell of 48 formula units, as a film at -2% strain: the element X changes", "Al0.75Sc0.25N with 3 Si on cation sites and 1 cation vacancy, in a cell of 48 formula units, as a film: the strain changes"], "method": "Plane-wave PAW DFT in our DFT code, with static nuclei, in a neutral periodic cell of 48 formula units, Al32Sc12Si3N48. Structures were searched with the learned potential PET-MAD, which also proposed the steps, and relaxed on r²SCAN+rVV10's forces at the k-point (¼, ¼, ¼). Values in r²SCAN, PBEsol and LDA are each relaxed again in that functional, on its own lattice, and HSE06's are single points on the r²SCAN+rVV10 structures. Energies, gaps and charges are taken on four k-points that include Γ, after a search for lower electronic states, which also tries spin in the main method, and in the others if the gap is narrow. A gap is between the last filled and the first empty level there, a defect's included. The smooth cutoff is centred at 570 eV, or 510 eV in HSE06. The film is a bulk cell with no surfaces, whose plane is held at this strain from the same composition's stress-free wurtzite phase (positive is tensile). Its height is free. The cations are in one fixed quasi-random arrangement. Coordinations are Hoppe's effective ones, with their weighted bond lengths. PET-MAD tried each compensating vacancy or guest anion on each site in turn, separately in each stress-free phase. The layered structure is the wurtzite's own cell, relaxed with each column's mean buckling held at zero, so it needn't be a minimum. Two cells' levels are lined up by the mean electrostatic potential at their N atoms. There is no vibrational, surface or interface energy.", "known_errors": ["The checks against measurements give mean differences, for r²SCAN+rVV10 unless another method is named. Our marks were set beforehand. A value's is in brackets, and changes between compositions or stresses have to be within 50% of their size, with 80% going the right way.", "The lattice constant a, against AlScN and GaScN films: 0.8% off on 13 values (mark 1%); the changes are 31% off; 9 of 9 go the right way. This met our marks.", "The ratio c/a, against AlScN, AlBN, GaScN and ZnMgO films: 0.9% off on 20 values (mark 1.5%); the changes are 33% off; 12 of 12 go the right way. This met our marks.", "The HSE06 gap, against AlScN, AlBN, AlYN and ZnMgO films: 12% off on 13 values (mark 10%); the changes are 39% off; 7 of 8 go the right way. This missed our marks.", "The dopant's share past which rock salt is lower than wurtzite, against where it first appears in films: 33% off on 4 values (mark 25%). This missed our marks. It's 49% against 35 to 40% in AlScN, 37% against 58% in ZnMgO, and 19% against 30% in AlCrN.", "Other dopants weren't checked, nor the effects of vacancies or strain.", "VASP's r²SCAN+rVV10 differs by 1% on 7 energies (of 339 meV per formula unit on average).", "In undoped crystals, on 33 energies (of 350 meV per formula unit on average), the differences from the RPA are 3% for r²SCAN+rVV10, 5% for r²SCAN, 9% for PBEsol, 6% for LDA and 4% for HSE06.", "A doped cell's stress-free phases are searched twice, the second time harder. So a lower form may remain.", "Another quasi-random arrangement of the dopants changed 36 energies between phases by 5% on average, and 27 meV per formula unit at most."], "energy_over_the_wurtzite_phase_meV_per_formula_unit": {"layered hexagonal (held flat)": {"r²SCAN+rVV10": 418.3, "r²SCAN": 424.2, "PBEsol": 376.5, "LDA": 379.8, "HSE06": 416.5, "methods_agree_on_the_sign": "yes"}}, "lowest_of_these": {"r²SCAN+rVV10": "wurtzite", "r²SCAN": "wurtzite", "PBEsol": "wurtzite", "LDA": "wurtzite", "HSE06": "wurtzite"}, "changes": {"from": "Al0.75Sc0.25N with Si on 6.25% of the cation sites and compensating vacancies on 2.08% of the cation sites, as a (0001) film at 0% biaxial strain", "the layered hexagonal (held flat) phase's energy over the wurtzite phase's, in meV per formula unit": {"r²SCAN+rVV10": 134.2, "r²SCAN": 131.4, "PBEsol": 132.7, "LDA": 138.5, "HSE06": 132.8, "methods_agree_on_the_sign": "yes"}, "the wurtzite phase's gap, in eV": {"r²SCAN+rVV10": -0.01, "r²SCAN": -0.01, "PBEsol": -0.02, "LDA": 0.01, "HSE06": -0.06, "methods_agree_on_the_sign": "too close to tell"}, "the wurtzite phase's last filled and first empty levels, in eV": {"HSE06": [0.06, 0.0]}}, "phases": {"wurtzite": {"search": "PET-MAD relaxed 17 starts, of which 17 kept this phase, and r²SCAN+rVV10 refined 1.", "r²SCAN+rVV10": {"a_A": 3.148, "c_A": 5.085, "c_over_a": 1.615, "mean_u": 0.3847, "least_and_most_buckling_of_a_column_A": [0.07, 0.75], "volume_per_cation_site_A3": 21.82, "by_element": {"Al": {"coordination": 3.9, "bond_A": 1.882, "bader_charge_e": 2.5}, "Sc": {"coordination": 4.0, "bond_A": 2.058, "bader_charge_e": 1.88}, "Si": {"coordination": 3.9, "bond_A": 1.761, "bader_charge_e": 3.15}, "N": {"coordination": 3.6, "bond_A": 1.896, "bader_charge_e": -2.33}}, "mean_stress_in_the_plane_GPa": -7.6}, "r²SCAN": {"a_A": 3.151, "c_A": 5.096}, "PBEsol": {"a_A": 3.154, "c_A": 5.087}, "LDA": {"a_A": 3.13, "c_A": 5.041}, "gap_eV": {"r²SCAN+rVV10": 3.12, "r²SCAN": 3.14, "PBEsol": 2.7, "LDA": 2.7, "HSE06": 3.94}, "lowest_sites_found": [{"what": "cation vacancy", "bonded_sites": ["N", "N", "N", "N"], "nearest_dopant_A": 3.1}]}, "layered hexagonal (held flat)": {"r²SCAN+rVV10": {"a_A": 3.148, "c_A": 4.627, "c_over_a": 1.47, "mean_u": 0.5, "least_and_most_buckling_of_a_column_A": [0.0, 0.0], "volume_per_cation_site_A3": 19.86, "by_element": {"Al": {"coordination": 3.3, "bond_A": 1.803, "bader_charge_e": 2.52}, "Sc": {"coordination": 4.0, "bond_A": 2.006, "bader_charge_e": 1.85}, "Si": {"coordination": 3.3, "bond_A": 1.671, "bader_charge_e": 3.16}, "N": {"coordination": 3.1, "bond_A": 1.823, "bader_charge_e": -2.34}}, "mean_stress_in_the_plane_GPa": -37.0}, "r²SCAN": {"a_A": 3.151, "c_A": 4.654}, "PBEsol": {"a_A": 3.154, "c_A": 4.592}, "LDA": {"a_A": 3.13, "c_A": 4.534}, "gap_eV": {"r²SCAN+rVV10": 2.37, "r²SCAN": 2.42, "PBEsol": 1.87, "LDA": 1.8, "HSE06": 3.16}, "last_filled_and_first_empty_levels'_shifts_from_the_wurtzite_phase_eV": {"HSE06": [0.42, -0.36]}}}, "r²SCAN+rVV10_structure_of_the_wurtzite_phase": {"cell_A": [[9.444, 0.0, 0.0], [0.0, 10.905, 0.0], [0.0, 0.0, 10.17]], "fractional_positions": {"Al": "0.9995 0.0048 0.0004; 0.1613 0.2539 0.0041; 0.9983 0.1636 0.2512; 0.1624 0.4152 0.2459; 0.9934 0.0017 0.5043; 0.1548 0.2527 0.4995; 0.9952 0.1704 0.7529; 0.1583 0.4144 0.7536; 0.9985 0.5019 0.9992; 0.1547 0.9173 0.2603; 0.9958 0.4957 0.4998; 0.1584 0.7512 0.5021; 0.9912 0.6644 0.7485; 0.1589 0.9175 0.7472; 0.3307 0.1722 0.2606; 0.5080 0.2463 0.4983; 0.3350 0.5015 0.0079; 0.5029 0.7496 0.9944; 0.5078 0.9189 0.2586; 0.5109 0.7496 0.5058; 0.5068 0.9136 0.7458; 0.8338 0.2494 0.9981; 0.6690 0.1575 0.2578; 0.6757 0.9976 0.5039; 0.8328 0.2507 0.5037; 0.6715 0.1645 0.7503; 0.8381 0.7476 0.0007; 0.8409 0.9155 0.2561; 0.6793 0.5014 0.5110; 0.8338 0.7503 0.5011; 0.6797 0.6708 0.7511; 0.8396 0.9155 0.7503", "Sc": "0.1569 0.7516 0.9973; 0.3349 0.0038 0.0127; 0.5039 0.2655 0.0161; 0.3332 0.9950 0.4842; 0.3257 0.1609 0.7435; 0.5040 0.4137 0.7218; 0.3340 0.6695 0.2462; 0.3347 0.4920 0.4790; 0.3316 0.6685 0.7406; 0.6727 0.9999 0.0006; 0.8240 0.4113 0.2474; 0.6655 0.6621 0.2438", "Si": "0.9994 0.6666 0.2525; 0.8379 0.4190 0.7509; 0.6646 0.5066 0.9893", "N": "0.9999 0.0011 0.1890; 0.1600 0.2485 0.1915; 0.9939 0.1642 0.4402; 0.1439 0.4098 0.4298; 0.9966 0.0074 0.6909; 0.1459 0.2566 0.6850; 0.9978 0.1707 0.9397; 0.1619 0.4187 0.9425; 0.0034 0.5162 0.1872; 0.1436 0.7534 0.2037; 0.9965 0.6613 0.4311; 0.1438 0.9109 0.4428; 0.9910 0.4958 0.6931; 0.1441 0.7540 0.6890; 0.9851 0.6569 0.9310; 0.1582 0.9275 0.9329; 0.3276 0.9957 0.2262; 0.5026 0.2186 0.2035; 0.3282 0.1835 0.4485; 0.5214 0.4126 0.4971; 0.3328 0.9783 0.6898; 0.5101 0.2305 0.6855; 0.3245 0.1787 0.9455; 0.5091 0.4428 0.9334; 0.3196 0.4963 0.1909; 0.5044 0.7666 0.1767; 0.3347 0.6832 0.4565; 0.5218 0.9090 0.4423; 0.3113 0.4930 0.6849; 0.5214 0.7500 0.6897; 0.3391 0.6650 0.9492; 0.5017 0.9082 0.9297; 0.6759 0.9925 0.2043; 0.8328 0.2349 0.1827; 0.6747 0.1620 0.4460; 0.8331 0.4146 0.4504; 0.6757 0.9989 0.6937; 0.8327 0.2633 0.6958; 0.6761 0.1751 0.9317; 0.8278 0.4208 0.9305; 0.6742 0.5007 0.1538; 0.8544 0.7503 0.1908; 0.6723 0.6621 0.4493; 0.8368 0.9132 0.4431; 0.6997 0.5077 0.6983; 0.8375 0.7532 0.6870; 0.6731 0.6643 0.9406; 0.8491 0.9075 0.9368"}}, "run_times": ["one phase's search with PET-MAD, and its r²SCAN+rVV10 relaxations in our DFT code, 2 runs (95 atoms): 399 to 971 s each on 4 vCPUs (AMD EPYC).", "one phase's r²SCAN+rVV10 relaxations in our DFT code as a clamped film, with starts and steps from PET-MAD (95 atoms): 179 s on 8 vCPUs (Intel Xeon).", "one route's r²SCAN+rVV10 relaxations and elastic bands in our DFT code, with starts and steps from PET-MAD (95 atoms): 955 s on 8 vCPUs (AMD EPYC 9755).", "r²SCAN+rVV10 single points in our DFT code, with a search for lower electronic states and Bader charges (95 atoms): 415 s on 8 vCPUs (AMD EPYC 9755).", "the phases, bands and saddle relaxed again in r²SCAN, in our DFT code, with steps from PET-MAD (95 atoms): 403 s on 8 vCPUs (AMD EPYC 9755).", "r²SCAN single points in our DFT code, with a search for lower electronic states (95 atoms): 209 s on 8 vCPUs (AMD EPYC 9755).", "the phases, bands and saddle relaxed again in PBEsol, in our DFT code, with steps from PET-MAD (95 atoms): 316 s on 8 vCPUs (AMD EPYC 9755).", "PBEsol single points in our DFT code, with a search for lower electronic states (95 atoms): 45 s on 8 vCPUs (AMD EPYC 9755).", "the phases, bands and saddle relaxed again in LDA, in our DFT code, with steps from PET-MAD (95 atoms): 397 s on 8 vCPUs (AMD EPYC 9755).", "LDA single points in our DFT code, with a search for lower electronic states (95 atoms): 43 s on 8 vCPUs (AMD EPYC 9755).", "HSE06 single points in our DFT code, with a search for lower electronic states (95 atoms): 26 s on one H100."]}